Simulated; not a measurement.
{"formula": "Ta2NbPt8", "space_group": "C2/m", "property": "Bader charges", "method": {"name": "r²SCAN, with Bader's analysis of the density", "program": "our DFT code", "known_error": "In our tests on over 100 crystals, our DFT code's and VASP's mean charges of an element differed by 0.01 e in the median, and by about 0.3 e at most, in perchlorates, where our DFT code's match a calculation with all the electrons."}, "notes": ["Sites are numbered by element in the order of the structure's list, and are given only where an element's atoms differ by 0.05 e or more.", "A Bader charge is not an oxidation state: in a salt it's usually smaller, and in an alloy it also counts how the atoms share the space.", "Our own script averages the atoms' charges, and gives any maximum of the density on a bond between two like atoms of a non-metal or metalloid to those atoms.", "Electrons between the atoms, as in an electride, count as an atom's unless the density has a maximum there.", "The values leave out spin–orbit coupling."], "structure": {"cell": {"a": 14.272, "b": 4, "c": 6.442, "beta": 108.11}, "sites": [["Ta", "4i", 0.282, 0, 0.3444], ["Nb", "2a", 0, 0, 0], ["Pt", "4i", 0.1039, 0, 0.4441], ["Pt", "4i", 0.1795, 0, 0.9091], ["Pt", "4i", 0.3586, 0, 0.8098], ["Pt", "4i", 0.4587, 0, 0.2665]], "relaxed_in": "r²SCAN", "starting_structure": "a calculated one from the Alexandria database"}, "values": {"mean_charges_e": {"Ta": 1.79, "Nb": 1.7, "Pt": -0.66}, "charges_of_unlike_sites_e": {"Pt1": -0.76, "Pt2": -0.63, "Pt3": -0.72, "Pt4": -0.53}, "mean_basin_volumes_Å3": {"Ta": 11.8, "Nb": 11.8, "Pt": 17.4}}, "ground_state": {"method": "r²SCAN", "program": "our DFT code", "energy_above_hull_meV_per_atom": 63, "magnetic_order": "none"}, "run_times": {"this_property": ["Our DFT code, r²SCAN single point with Bader charges (11 atoms, 540 k-points): 17 s on 16 vCPUs (AMD EPYC)."]}}